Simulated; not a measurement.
{"formula": "SiO2", "space_group": "C222_1", "property": "point defect", "of": {"defect": "P on Si's site"}, "method": {"name": "r²SCAN supercell at one k-point, searched from several starting structures in PBEsol, corrected for its size, and set against HSE06's band edges", "program": "VASP 6.6.1, with our DFT code for the band edges and the permittivity, and pydefect 0.10.1 for the correction"}, "notes": ["Charges from +1 to −1 were calculated, in a supercell of 48 atoms whose images lie 9.6 Å apart. There, at one mean-value k-point, away from Γ, VASP relaxed twelve defect structures with PBEsol, and then, with r²SCAN, the best at each charge that the defect held. A relaxation stops, often at its first step in the second functional, once it is predicted to gain under 4 meV more in the first or 8 meV in the second, and that gain is counted. One that runs out of steps may have up to 50 meV left. The size correction (after Kumagai and Oba) uses a static permittivity of 3.8 to 3.9 by axis. Of two sites it is on the one that is lowest at a charge of +1, by 0.04 eV in PBEsol. Its other charges were started only there, and on another site its levels may differ.", "Only the nearest neighbours are listed, so longer bonds may be left out.", "The remaining notes are on the crystal's structure and ground state.", "The gap in r²SCAN is typically 20 to 30% too narrow, by our tests."], "caution": "Some of these results are doubtful; see the notes after them.", "structure": {"cell": {"a": 4.933, "b": 8.82, "c": 8.209}, "sites": [["Si", "8c", 0.0906, 0.1639, 0.4372], ["O", "4a", 0.809, 0, 0], ["O", "4b", 0, 0.1542, 0.25], ["O", "8c", 0.161, 0.2181, 0.9515]], "relaxed_in": "r²SCAN", "starting_structure": "a calculated one from the Materials Project"}, "values": {"stable_charges": null, "transition_levels": null, "formation_energy_with_fermi_level_at_valence_band_top_eV": null, "formation_energy_with_fermi_level_in_mid_gap_eV": null}, "ground_state": {"method": "r²SCAN", "program": "our DFT code", "energy_above_hull_meV_per_atom": 9, "magnetic_order": "none"}, "notes_on_the_results": {"notes": ["The band edges are HSE06's, by our DFT code, 7.5 eV apart. Aligned by the mean electrostatic potential, HSE06's valence-band top lies 0.88 eV below r²SCAN's, and its conduction-band bottom 0.27 eV above r²SCAN's, whose gap is 6.34 eV with the supercell's settings. Unless it is said below, a deep level stays put while those edges move, so its depth changes by that edge's shift.", "The defect's levels aren't settled, since at a charge of −1 the whole cell rearranged. Started from the same rearrangement, the perfect supercell gains nothing that matters in PBEsol, so the rearrangement is the defect's own, and reaches too far for this cell.", "The study goes on without counting those runs of the defect, so none of the numbers below is settled. As the Fermi level rises through the gap, the defect's charge goes from +1 to −1. (+1/−1) lies 6.12 eV above the valence-band top and 1.37 eV below the conduction-band bottom. It takes more than one electron at once (negative U), and there the charge 0 lies 0.11 eV higher. A missing state could only deepen the donor level.", "At a charge of +1, it has 4 O at 1.52 Å, where Si had 4 O at 1.61 Å. At a charge of −1, it has 4 O at 1.65 to 1.85 Å, where Si had 4 O at 1.61 Å, and lies 0.5 Å off the site.", "Formation energy, not settled: 0.27 eV with the Fermi level in mid-gap (−3.47 eV at the valence-band top and 1.27 eV at the conduction-band bottom), under the conditions of growth that favour the defect most, with chemical potentials, counted from the elements at 0 K, of 0.00 eV for P and −2.57 eV for Si, in equilibrium with elemental P and solid Si₅O(PO₄)₆ from the Materials Project. Where the energy is below zero, the defect would form until it had moved the Fermi level.", "At a charge of −1 the defect can capture a hole from the valence-band top, which frees 6.00 eV. Its luminescence isn't settled, since its levels aren't, so these numbers are only for information. The atoms then move, by 2.3 amu^½ Å in mass-weighted distance, and give 1.84 eV to phonons, so the emission peaks at 4.17 eV. Of that relaxation, 0.45 eV is the correction for the cell's size, mostly for the ions' polarisation beyond it. The motion and its forces are only those within the cell. By the forces that set off that motion, the phonons' mean energy is 83 meV, and so the Huang–Rhys factor is 22. That makes the band 0.92 eV wide at half its height in the cold, and 0.96 eV at 300 K. The two states' parabolas cross 2.4 eV up, which is the classical barrier to capture without light. Any error in HSE06's gap passes into these energies. This capture is at the level (0/−1), 6.00 eV above the valence-band top and 1.48 eV below the conduction-band bottom. That isn't among the levels above, since the state at a charge of 0 misses being stable by 0.11 eV where it comes nearest. In that state, with one unpaired electron and 91% of the atoms' spin on one P and two O, it has 4 O at 1.58 to 1.69 Å, where Si had 4 O at 1.61 Å, and lies 0.3 Å off the site.", "At a charge of −1 at least one starting structure didn't settle, or rearranged the whole cell, and is left out.", "These further numbers aren't settled. Another state at a charge of −1 isn't counted, since the whole cell rearranged. If it is counted, then by r²SCAN's own states, at +1, 0 and −1, (+1/−1) lies 1.80 eV below the conduction-band bottom.", "The remaining notes are on the crystal's structure and ground state.", "The crystal's relaxation began in space group P2_1 with 12 atoms in the primitive cell, and ended within 0.03 Å of the higher symmetry of space group C222_1.", "The crystal lies 9 meV per atom above another structure of this formula, a measured one (COD 9005017) in space group P3_221."], "on_the_method": {"known_error": "Twenty donors' levels were 0.15 eV from measured ones on average, but the seven deeper than 0.1 eV were 0.4 off and the worst 1.4; formation energies were 0.5 eV off for Schottky and Frenkel pairs, nearly all in halides, and a like calculation of neutral oxygen vacancies was 0.8 eV off."}}, "run_times": {"this_property": ["Our DFT code, r²SCAN single point, 2 runs (12 atoms): 14 s (48 k-points) and 34 s (256 k-points) on 4 vCPUs (AMD EPYC).", "Our DFT code, HSE06 single point with band energies (12 atoms, 32 k-points, bands at 1 k-point): 30 s on 16 vCPUs (AMD EPYC).", "Our DFT code, r²SCAN single point with band energies (12 atoms, 108 k-points, bands at 4 k-points): 21 s on 4 vCPUs (AMD EPYC).", "Our DFT code, r²SCAN DFPT Γ-point phonons, permittivity and Born charges with their ground state (12 atoms, 48 k-points, further k-points of its own for the field's response): 19 s on 16 vCPUs (AMD EPYC).", "pydefect, finite-size charge corrections, 13 runs: 2 to 3 s each on 4 vCPUs (AMD EPYC), summing to 30 s.", "Its runs, timed or not, include those on the perfect crystal, and any on an element, but not those behind its hull of competing phases."]}}